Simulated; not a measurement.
{"formula": "Ba2SrO3", "space_group": "Immm", "property": "point defect", "of": {"defect": "Li on Sr's site"}, "method": {"name": "r²SCAN supercell at one k-point, searched from several starting structures in PBEsol, relaxed in VASP, given its energies by single points in our DFT code, corrected for its size, and set against HSE06's band edges", "program": "VASP 6.6.1 for the supercells' structures, with our DFT code for their energies, our DFT code for the band edges and the permittivity, and pydefect 0.10.1 for the correction", "known_error": "Twenty-four acceptors' levels were 0.26 eV from measured ones on average, and mostly too deep, and localised holes were up to 0.8 eV too deep; formation energies were 0.5 eV off for Schottky and Frenkel pairs, nearly all in halides, and a like calculation of neutral oxygen vacancies was 0.8 eV off. All those tests but the oxygen vacancies' had VASP's energies for the supercells, and not our DFT code's. The cells weren't relaxed again in our DFT code, which would usually change the energies only slightly. A capture's relaxation and emission peak are more sensitive to that."}, "notes": ["Charges from +1 to −1 were calculated, in a supercell of 54 atoms whose images lie 11.4 Å apart. There, at one mean-value k-point, away from Γ, VASP relaxed ten defect structures with PBEsol, and then, with r²SCAN, the best at each charge that the defect held. A relaxation stops, often at its first step in the second functional, once it is predicted to gain under 4 meV more in the first or 8 meV in the second, and that gain is counted. One that runs out of steps may have up to 50 meV left. The size correction (after Kumagai and Oba) uses a static permittivity of 35 to 44 by axis.", "The remaining notes are on the crystal's structure and ground state.", "The gap in r²SCAN is typically 20 to 30% too narrow, by our tests."], "caution": "Some of these results are doubtful; see the notes after them.", "values": {"host_band_gap_eV": 3.54, "stable_charges": [1, 0, -1], "transition_levels": [{"charges": "+1/0", "above_valence_band_eV": null, "below_conduction_band_eV": null}, {"charges": "0/-1", "above_valence_band_eV": null, "below_conduction_band_eV": null}], "formation_energy_with_fermi_level_at_valence_band_top_eV": {"+1": null, "0": 1.7, "-1": 2.22}, "formation_energy_with_fermi_level_in_mid_gap_eV": 0.45, "growth_for_these_energies": {"favours_the_defect": "most", "chemical_potentials_from_elements_at_0_K_eV": {"Li": -2.42, "Sr": -4.85}, "in_equilibrium_with": ["the phases into which the crystal would decompose, in its place", "O₂ gas at 1000 K and 1 bar", "solid SrO from the Materials Project", "solid Li₂O from the Materials Project"]}, "unpaired_electrons": {"+1": null, "0": 1, "-1": 0}, "capture_of_a_carrier": {"charge_before": 0, "captures": "electron", "zero_phonon_line_eV": 3.03, "relaxation_energy_eV": 0.72, "mean_phonon_energy_meV": 37, "huang_rhys_factor": 19.4, "classical_barrier_to_nonradiative_capture_eV": 1.84, "emission_peak_if_radiative_eV": 2.31, "emission_width_at_300_K_eV": 0.49}}, "structure": {"cell": {"a": 3.813, "b": 5.417, "c": 11.556}, "sites": [["Ba", "4i", 0, 0, 0.3346], ["Sr", "2a", 0, 0, 0], ["O", "2d", 0.5, 0, 0.5], ["O", "4j", 0.5, 0, 0.154]], "relaxed_in": "r²SCAN", "starting_structure": "a calculated one from the Alexandria database"}, "ground_state": {"method": "r²SCAN", "program": "our DFT code", "energy_above_hull_meV_per_atom": 21, "magnetic_order": "none"}, "notes_on_the_results": {"notes": ["Aligned by the mean electrostatic potential, HSE06's valence-band top lies 0.74 eV below r²SCAN's, and its conduction-band bottom 0.31 eV above r²SCAN's, whose gap is 2.50 eV with the supercell's settings. Unless it is said below, a deep level stays put while those edges move, so its depth changes by that edge's shift.", "The formation energies and levels are from single points in our DFT code with r²SCAN, at the same k-point, on the structures that VASP relaxed: the perfect cell's and the defect's at charges of +1 and −1, and also as the trapped hole distorts it. The elements' energies are our DFT code's too, as the chemical potentials are. The structures, the spins, the orbitals that decide which states count and the relaxation that follows a capture are VASP's. So are r²SCAN's own gap and band edges above.", "The level (+1/0) isn't settled, since if the localised hole comes out too deep, it comes out too near the valence band. At the level (0/−1) the hole is localised on a single O (one with 4 Ba and 1 Sr neighbours). Its energy is taken from the orbital that it empties, in the distorted cell with that orbital filled, since r²SCAN would spread it out, and moves with the valence-band top from r²SCAN to HSE06.", "At a charge of −1, it has 3 O at 1.95 to 2.76 Å, where Sr had 6 O at 2.61 to 2.71 Å (of which 3 O are now 3.38 to 3.66 Å away), and lies 0.9 Å off the site. At a charge of +1, it has 4 O at 2.08 to 2.46 Å, where Sr had 6 O at 2.61 to 2.71 Å (of which 2 O are now 3.03 to 3.06 Å away), and lies 0.4 Å off the site, and 2 O atoms have moved 1.0 to 1.1 Å towards the defect's site, and two O have formed a bond of 1.53 Å. At a charge of 0 the defect has the localised hole. 62% of its orbital is on one O, with 18% on another O and 8% on one Ba, up to 5.1 Å away. The first O's bond to Sr, of 2.53 Å, lengthens by 0.09 Å, and its 4 bonds to Ba, of 2.56 to 2.84 Å, change by between −0.04 and +0.11 Å.", "These energies put the crystal 21 meV per atom above its competing phases of other formulas, which is within the functional's error, so it is taken as level with them, which narrows the chemical potentials' range or fixes them.", "At a charge of 0 the defect can capture an electron from the conduction-band bottom, which frees 3.03 eV. The atoms then move, by 2.6 amu^½ Å in mass-weighted distance, and give 0.72 eV to phonons, so the emission peaks at 2.31 eV. Of that relaxation, 0.39 eV is the correction for the cell's size, mostly for the ions' polarisation beyond it. The motion and its forces are only those within the cell. By the forces that set off that motion, the phonons' mean energy is 37 meV, and so the Huang–Rhys factor is 19. That makes the band 0.39 eV wide at half its height in the cold, and 0.49 eV at 300 K. The two states' parabolas cross 1.8 eV up, which is the classical barrier to capture without light. Any error in HSE06's gap passes into these energies. Stiff modes rule the phonons' mean energy, so the Huang–Rhys factor is a lower bound. In our tests in GaN, this method's emission peaks were 0.15 to 0.9 eV too low.", "O₂ is taken as no richer than at 1000 K and 1 bar, and all else is at 0 K. With the Fermi level less than 1.33 eV below the conduction-band bottom its energy is below zero, so it would form until it had pushed the Fermi level back.", "The charge 0 is stable by only 0.12 eV, which is within this method's error, so it may not be stable at all. This Li has no valence electron left to give once the defect's charge is −1, so at +1 the further holes are on the host's atoms. Only the nearest neighbours are listed, so longer bonds may be left out. HSE06 often makes so wide a gap too narrow, by a few tenths of an eV or, in the widest, by over 2 eV, so levels may lie further from one edge or both than is given, and one just inside the true gap may be missed. The edges' error also passes into the formation energies of charged states, and of those with a shallow or localised carrier.", "Another form of this crystal is 2 meV per atom lower, so this one may be unstable to a distortion that this supercell can't hold.", "With two or more holes, this defect may have a lower structure than the search found, since two O atoms can then bond, and not every pair was tried. So the values that this is likeliest to change aren't given, and the others are for the structures that were found."]}, "run_times": {"this_property": ["Our DFT code, r²SCAN single point, 5 runs: from 7 s (6 atoms, 72 k-points) to 22 s (54 atoms, 1 k-point) on 4 vCPUs, summing to 85 s.", "Our DFT code, HSE06 single point (6 atoms, 72 k-points): 13 s on 16 vCPUs (AMD EPYC).", "Our DFT code, r²SCAN single point with band energies, 2 runs (6 atoms, 144 k-points): 5 s (bands at 19 k-points) and 7 s (bands at 4 k-points) on 4 vCPUs.", "Our DFT code, r²SCAN DFPT Γ-point phonons, permittivity and Born charges with their ground state (6 atoms, 128 k-points, further k-points of its own for the field's response): 13 s on 16 vCPUs (AMD EPYC).", "pydefect, finite-size charge corrections, 15 runs: 2 to 3 s each on 4 vCPUs, summing to 34 s.", "Its runs, timed or not, include those on the perfect crystal, and any on an element, but not those behind its hull of competing phases."]}}